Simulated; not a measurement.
{"formula": "TiCo", "space_group": "Pm-3m", "property": "surface energy and work function", "of": {"face": "(1 1 1)", "termination": "half a plane of Co, with Ti at 0.86 Å beneath it as cut"}, "method": {"name": "r²SCAN on a slab", "program": "dft", "known_error": "In our r²SCAN tests on four faces of Fe and Ni, work functions were 0.25 to 1.0 eV too low, and Fe's mean surface energy matched measurement; other magnets' are untested."}, "notes": ["The surface stress is rough: in our test on one face of a metal, it went from 0.8 to 1.9 N/m with the mesh and the thickness.", "The moments are sizes, for each element's outermost atoms, however deep those lie. Each is within a sphere whose radius is about 0.4 of its atom's shortest bond, so a change in that bond at the face changes the value by that alone.", "The cut leaves half of one plane on each side, and a face that ends in a whole plane can have very different values.", "The cut breaks 38.8 Ti–Co (2.59 Å), 19.4 Co–Co (2.99 Å) and 19.4 Ti–Ti (2.99 Å) bonds per nm², for the two new faces together.", "The slab is bare and stoichiometric. A learned potential (PET-OMat) chose its cut and starting positions, from which r²SCAN relaxed it. A reconstruction may have been missed, and no other thickness was tried.", "The remaining notes are on the crystal's structure and ground state.", "r²SCAN can give a metal moments that are too large, or that the real one lacks, and can choose the wrong order."], "caution": "Some of these results are doubtful; see the notes after them.", "structure": {"cell": {"a": 2.988}, "sites": [["Ti", "1a", 0, 0, 0], ["Co", "1b", 0.5, 0.5, 0.5]], "relaxed_in": "r²SCAN", "starting_structure": "a calculated one from the Materials Project", "slab": {"atoms": 28, "thickness_A": 12.1, "surface_cell": {"a": 4.23, "b": 7.32, "gamma": 90.0}}}, "values": {"surface_energy_J_per_m2": 2.71, "work_function_eV": 3.62, "tensile_surface_stress_averaged_over_directions_N_per_m": 2.4, "outer_atoms_move_out_from_slab_middle_A": {"Co": -0.51}, "moment_within_spheres_of_topmost_atoms_μB": {"Co": 0.32}, "their_moment_within_spheres_in_the_crystal_μB": {"Co": 1.4}}, "ground_state": {"method": "r²SCAN", "program": "dft", "energy_above_hull_meV_per_atom": 0, "magnetic_order": "ferromagnetic"}, "notes_on_the_results": {"notes": ["The slab was started in the crystal's magnetic order, and no other was tried, but the spins of some Co atoms near a face turned over.", "Another cut of this face gives 2.71 J/m², as the mean of its two sides.", "Another cut of this face gives 2.77 J/m²."]}, "run_times": {"this_property": ["The learned potential PET-OMat, first guess at the structure, which DFT may not use (2 atoms): 4 s on 4 vCPUs (AMD EPYC).", "The learned potential PET-OMat, screening and relaxations of candidate slabs, 3 runs (at most 96 atoms): from 17 s (1 face) to 32 s (7 faces) on 16 vCPUs (AMD EPYC), summing to 67 s.", "r²SCAN relaxation in a fixed cell, 6 runs (spin-polarised, cell with vacuum): from 50 s (10 atoms, 169 k-points, 4 steps) to 10 min (28 atoms, 45 k-points, 5 steps) on 16 vCPUs, summing to 26 min.", "r²SCAN single point, 6 runs (spin-polarised, cell with vacuum): from 37 s (14 atoms, 169 k-points) to 6.7 min (28 atoms, 104 k-points) on 16 vCPUs, summing to 17 min.", "r²SCAN single point, 5 runs (spin-polarised): from 16 s (2 atoms, 7,942 k-points) to 2.5 min (4 atoms, 3,952 k-points) on 4 vCPUs (AMD EPYC), summing to 5.0 min.", "Together these used 12 vCPU-hours.", "These runs were for 6 cuts of its faces together."]}}